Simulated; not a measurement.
{"formula": "Y3CoNi8", "space_group": "R-3m", "property": "plasma frequency and Fermi velocity", "method": {"name": "r²SCAN", "program": "The DFT code and BoltzTraP2 26.3.1", "known_error": "In our tests on 28 metals, its plasma frequencies missed the measured ones by 13% in the median and were mostly too high, most of all in the magnets Fe and FeSn, at 1.7 and 2.6 times the measured."}, "notes": ["BoltzTraP2 interpolated the bands from 968 irreducible k-points. The sums over the Fermi surface are at 300 K, without spin–orbit coupling. The plasma frequency is Drude's, unscreened. All electrons are taken to have one mean free path λ, which isn't calculated. Correlations that make electrons heavier are left out.", "These are the figures of the magnetic order that is given, and can change much with that order.", "The remaining notes are on the crystal's structure and ground state.", "r²SCAN puts the magnetic metals Cr, Fe and Co too low in energy beside many of their compounds, so one that has been made can seem unstable, most of all where that element is among its competing phases.", "r²SCAN can give a metal moments that are too large, or that the real one lacks, and can choose the wrong order."], "caution": "The crystal's structure or ground state is in some doubt; see the notes after the results.", "structure": {"cell": {"a": 4.919, "c": 24.32}, "sites": [["Y", "3a", 0, 0, 0], ["Y", "6c", 0, 0, 0.1388], ["Co", "3b", 0, 0, 0.5], ["Ni", "6c", 0, 0, 0.333], ["Ni", "18h", 0.1664, 0.8336, 0.4146]], "relaxed_in": "r²SCAN", "starting_structure": "a calculated one from the Open Quantum Materials Database"}, "values": {"plasma_frequency_eV": 2.65, "rms_fermi_velocity_1e5_m_per_s": 2.05, "resistivity_times_mean_free_path_1e-16_ohm_m2": 16.8, "lowest_plasma_frequency_eV": 2.27, "highest_plasma_frequency_eV": 2.82, "resistivity_times_mean_free_path_along_best_axis_1e-16_ohm_m2": 14.9, "resistivity_times_mean_free_path_along_worst_axis_1e-16_ohm_m2": 22.5, "spin_polarisation_of_current_percent": 28}, "ground_state": {"method": "r²SCAN", "program": "dft", "energy_above_hull_meV_per_atom": 31, "magnetic_order": "ferromagnetic", "kind_of_order_is_decided_in_this_method": false}, "notes_on_the_results": {"notes": ["The plasma frequency is 2.82 eV in the ab plane and 2.27 along c, with a root mean square of 2.65.", "The resistivity times λ is 14.9 × 10⁻¹⁶ Ω m² in the ab plane and 22.5 along c, with a harmonic mean of 16.8.", "The mean plasma frequency is 2.13 eV for the majority spin and 1.59 eV for the minority spin, which add in squares. In these sums the two spins have 0.26 and 0.65 states per eV and atom, with root-mean-square velocities of 3.08 and 1.45 × 10⁵ m/s. With one relaxation time, the current's spin polarisation is 28%, in favour of the majority spin.", "The remaining notes are on the crystal's structure and ground state.", "The magnetic order is undecided, since the lowest states are too close to rank with confidence."]}, "run_times": {"this_property": ["r²SCAN single point with band energies, 9 runs (12 atoms, 512 k-points, spin-polarised): from 23 s (bands at 132 k-points) to 45 s (bands at 320 k-points) on 16 vCPUs (AMD EPYC), summing to 5.4 min.", "BoltzTraP2, band interpolation and Boltzmann transport, 4 runs (12 atoms): from 6 s (17 bands, 58 irreducible k-points) to 11 s (18 bands, 968 irreducible k-points) on 4 vCPUs (Intel Xeon), summing to 29 s.", "Together these used 88 vCPU-minutes."]}}